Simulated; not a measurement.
{"formula": "Zr5Ir3", "space_group": "P6_3/mcm", "property": "pair of antisites", "of": {"defect": "Ir and Zr on each other's sites", "charge": 0}, "method": {"name": "r²SCAN supercell, relaxed in a fixed cell", "program": "dft", "known_error": "It wasn't checked against measurement; in our tests larger cells changed it by up to 0.52 eV, and may change it by more where the two atoms aren't neighbours or leave their sites."}, "notes": ["An element's sites are numbered in the order in which the structure lists them.", "The values leave out spin–orbit coupling.", "The remaining notes are on the crystal's structure and ground state.", "A real form can lie above another if it is made at high pressure or temperature. DFT can also misrank two forms, as r²SCAN puts rutile above anatase, and hcp Co above bcc."], "structure": {"cell": {"a": 8.039, "c": 5.52}, "sites": [["Zr", "4d", "1/3", "2/3", 0], ["Zr", "6g", 0.2427, 0, 0.25], ["Ir", "6g", 0.6024, 0, 0.25]], "relaxed_in": "r²SCAN", "starting_structure": "a calculated one from the Materials Project"}, "values": {"energy_to_exchange_two_nearby_atoms_eV": null}, "ground_state": {"method": "r²SCAN", "program": "dft", "energy_above_hull_meV_per_atom": 10, "magnetic_order": "none"}, "notes_on_the_results": {"notes": ["Its energy isn't settled. One Zr lies 6.8 Å away, about as far as the supercell reaches, yet its bond to one Ir, which is 5.5 Å from the defect, goes from 2.82 to 3.11 Å. So the distortion may be that of the defect and its copies together, and a lone one's may differ. In a supercell of 48 atoms that repeats every 9.8 Å, the calculation gave 2.25 eV for the exchange of Ir–Zr1 (2.82 Å). A lone swap's energy in this crystal may be very different, so nothing here counts as a value. A learned potential (PET-OMat) gave DFT its first guess. Ir–Zr2 (2.89 Å) doesn't count, since on relaxing one of the two atoms goes back to its own site.", "The remaining notes are on the crystal's structure and ground state.", "The crystal lies 10 meV per atom above another structure of this formula, one from the Materials Project in space group P6_122."]}, "run_times": {"this_property": ["The learned potential PET-OMat, relaxations of a supercell with an antisite pair (48 atoms, 4 defect positions): 69 s on 16 vCPUs (AMD EPYC).", "r²SCAN relaxation in a fixed cell, 4 runs (48 atoms, 3×3×3 k-mesh): from 68 s (6 steps) to 3.0 min (13 steps) on 16 vCPUs (AMD EPYC), summing to 7.9 min.", "r²SCAN single point, 8 runs: from 18 s (16 atoms, 588 k-points) to 4.0 min (48 atoms, 196 k-points) on 16 vCPUs, summing to 17 min.", "r²SCAN single point (16 atoms, 81 k-points): 16 s on 4 vCPUs (AMD EPYC).", "Together these used 6.9 vCPU-hours.", "Its runs, timed or not, include those on the perfect crystal."]}}